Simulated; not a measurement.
{"formula": "InSnF3", "space_group": "Cm", "property": "electronic permittivity and Born charges", "method": {"name": "HSE06 perturbation theory, with the ions held, on the structure from r²SCAN+rVV10", "program": "dft", "known_error": "In our tests of HSE06 on 19 crystals without moments, the electronic permittivity was typically 2% from the measured one, and at worst 35% too low."}, "notes": ["The indices and the reflectance, at normal incidence, hold well below the gap and above the vibrations, and the polarisability is by Clausius and Mossotti's relation. A single permittivity is a mean over directions, and the single index and the reflectance follow from the mean electronic permittivity. The principal indices are listed lowest first, and the birefringence is their spread.", "Tensors have x along a and y in the plane of a and b, and a Born tensor is that of the atom at its site's listed position, with a row for each direction of the field. An element's sites are numbered in the structure's order.", "The structure's stability wasn't tested in HSE06.", "The values leave out spin–orbit coupling.", "The remaining notes are on the crystal's structure and ground state.", "The gap of a halide in r²SCAN+rVV10 is typically 25 to 35% too narrow, by our tests."], "values": {"electronic_permittivity": 4.13, "refractive_index": 2.03, "principal_refractive_indices": [1.969, 2.053, 2.073], "birefringence": 0.105, "reflectance_below_the_gap": 0.116, "electronic_polarisability_Å3_per_formula_unit": 11.7, "electronic_permittivity_tensor": [[4.24, 0, -0.15], [0, 4.22, 0], [-0.15, 0, 3.94]], "born_charges_e": [{"site": "In", "mean": 1.98, "tensor": [[1.43, 0, 0.07], [0, 1.93, 0], [-0.16, 0, 2.57]]}, {"site": "Sn", "mean": 3.15, "tensor": [[2.56, 0, -0.37], [0, 3.59, 0], [0.15, 0, 3.3]]}, {"site": "F1", "mean": -1.74, "tensor": [[-0.85, 0, 0.41], [0, -2.8, 0], [0.22, 0, -1.59]]}, {"site": "F2", "mean": -1.74, "tensor": [[-0.96, 0, 1.04], [0, -2.02, 0], [0.74, 0, -2.23]]}, {"site": "F3", "mean": -1.65, "tensor": [[-2.17, 0, -1.13], [0, -0.7, 0], [-0.95, 0, -2.06]]}]}, "structure": {"cell": {"a": 8.89, "b": 4.154, "c": 6.189, "beta": 122.66}, "sites": [["In", "2a", 0, 0, 0], ["Sn", "2a", 0.4859, 0, 0.4767], ["F", "2a", 0.0701, 0, 0.64], ["F", "2a", 0.5484, 0, 0.8588], ["F", "2a", 0.7519, 0, 0.5947]], "relaxed_in": "r²SCAN+rVV10", "starting_structure": "a calculated one, made by putting other elements into a structure from the Materials Project or the Crystallography Open Database and relaxing it with the learned potential PET-OMat"}, "ground_state": {"method": "r²SCAN+rVV10", "program": "dft", "energy_above_hull_meV_per_atom": 97, "magnetic_order": "none"}, "notes_on_the_results": {"notes": ["Light that passes straight through the layers has indices of 2.053 and 2.057, which differ by 0.004.", "The remaining notes are on the crystal's structure and ground state.", "The crystal's relaxation began in space group P1 with 5 atoms in the primitive cell, and ended within 0.03 Å of the higher symmetry of space group Cm."]}, "run_times": {"this_property": ["HSE06 single point (5 atoms, 48 k-points): 13 s on 16 vCPUs (Intel Xeon).", "HSE06 DFPT permittivity and Born charges with their ground state (5 atoms, 48 k-points, further k-points of its own for the field's response): 95 s on 16 vCPUs (Intel Xeon).", "Together these used 29 vCPU-minutes."]}}